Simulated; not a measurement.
{"formula": "Na2MnS3", "space_group": "C2/m", "property": "relaxed structure and formation energy", "method": {"name": "r²SCAN", "program": "dft", "known_error": "On compounds other than oxides and halides in our tests, it missed measured formation enthalpies by 0.06 eV per atom and volumes by 1.6% on average. Its competing phases and elements may have used any of our builds. Put on one zero, their energies agreed within 0.13 meV per atom in nine of ten, but about one magnetic run in fifty ended in another state."}, "notes": ["A learned potential took the relaxation's first steps, and DFT finished it. No distortion of lower symmetry was looked for, except any that an order of spins or orbitals brings, so the crystal may be unstable against one.", "The hull is built from a list of measured and predicted phases of these elements, in the same method. Most of those were relaxed by a learned potential and then loosely by DFT, which in a few left the potential's cell as it was.", "In our tests the cohesive energies of 22 transition metals missed by 0.4 eV per atom on average, and a compound carries its elements' errors in proportion.", "A label such as Na1 counts that element's sites, in the structure's order.", "The formation energy is relative to bcc Na, antiferromagnetic δ-Mn (lower in r²SCAN than its usual form) and orthorhombic S₈.", "Our list of phases has no other structure of this formula, so none was compared.", "r²SCAN can choose the wrong magnetic order, or give one to a crystal that really has none."], "caution": "Some of these results are doubtful; see the notes after them.", "structure": {"cell": {"a": 6.344, "b": 11.012, "c": 6.825, "beta": 108.73}, "sites": [["Na", "2a", 0, 0, 0], ["Na", "2d", 0, 0.5, 0.5], ["Na", "4g", 0, 0.3462, 0], ["Mn", "4h", 0, 0.1678, 0.5], ["S", "4i", 0.1923, 0, 0.7037], ["S", "8j", 0.2406, 0.1899, 0.2967]], "relaxed_in": "r²SCAN", "before_relaxation": {"source": "a calculated one from the Alexandria database", "space_group": "C2/m", "cell": {"a": 6.372, "b": 11.074, "c": 6.889, "beta": 108.75}, "sites": [["Na", "2a", 0, 0, 0], ["Na", "2d", 0, 0.5, 0.5], ["Na", "4g", 0, 0.3459, 0], ["Mn", "4h", 0, 0.1678, 0.5], ["S", "4i", 0.19, 0, 0.702], ["S", "8j", 0.2402, 0.1908, 0.2989]]}}, "values": {"formation_energy_eV_per_atom": -1.088, "energy_above_hull_meV_per_atom": 12, "cohesive_energy_eV_per_atom": 3.46, "band_gap_eV": 1.07, "gap_is_direct": false, "least_direct_gap_eV": 1.23, "density_g_per_cm3": 2.9, "volume_Å3_per_atom": 18.81, "magnetic_order": "antiferromagnetic", "kind_of_order_is_decided_in_this_method": true, "net_moment_μB_per_formula_unit": 0.0, "dimensions_of_bonding": 3, "is_polar": false, "nearest_neighbours_Å": {"Mn–S": 2.37, "Na–S": 2.68}, "neighbours": {"Na1": "6 S (2 at 2.68 and 4 at 2.97 Å) [NaS₆ octahedron, uneven bonds, angles 75 to 105°]", "Na2": "6 S (2 at 2.74 and 4 at 2.75 Å) [NaS₆ octahedron, angles 81 to 99°]", "Na3": "6 S (2 at 2.72, 2 at 2.87 and 2 at 3.02 Å) [NaS₆ octahedron, uneven bonds, angles 73 to 108°]", "Mn": "6 S (2 at 2.37, 2 at 2.38 and 2 at 2.40 Å) [MnS₆ octahedron, angles 79 to 97°]", "S1": "2 Mn at 2.40 Å (101° apart) and 4 Na (1 at 2.68, 1 at 2.74 and 2 at 2.87 Å)", "S2": "2 Mn at 2.37 and 2.38 Å (100° apart) and 4 Na at 2.72 to 3.02 Å"}, "shortest_distances_of_other_pairs_Å": {"Na–Na": 3.39, "Mn–Mn": 3.65, "Na–Mn": 3.66}, "lowest_mixture_of_other_formulas": [{"formula": "NaMnS2", "space_group": "Pmn2_1", "share_of_atoms": 0.667, "formation_energy_eV_per_atom": -1.146, "structure_is_by_analogy": true}, {"formula": "Na2S2", "space_group": "P6_3/mmc", "share_of_atoms": 0.333, "formation_energy_eV_per_atom": -1.007, "structure_is_from": "the Materials Project"}], "energy_above_that_mixture_meV_per_atom": 12}, "notes_on_the_results": {"notes": ["Through their 6 S, Na1 and Na3 each share edges with 8 Na and 4 Mn, and corners with 2 Na (Na–S–Na 163 to 164°) and 4 Mn. Through its 6 S, Na2 shares edges with 6 Na and 6 Mn, and corners with 6 Na (Na–S–Na 163 to 164°). Through its 6 S, Mn shares edges with 9 Na and 3 Mn, and corners with 6 Na.", "The relaxed crystal is itself among the listed phases, one from Alexandria.", "The band gap is indirect, from Γ to the zone-boundary point k = (0.5, 0.5, 0). The least direct gap lies at the zone-boundary point k = (0.5, 0.5, 0). Here k is in the reciprocal axes of the conventional cell.", "Without a U, the gap in r²SCAN of a compound with moments on an open d shell can be several times too narrow."]}, "run_times": {"relaxation_and_ground_state": ["The learned potential PET-OMat, first guess at the structure, which DFT may not use (12 atoms): 7 s on 4 vCPUs (Intel Xeon).", "r²SCAN single point, 6 runs (12 atoms, spin-polarised): from 19 s (100 k-points, light settings) to 31 s (96 k-points, light settings) on 4 vCPUs (Intel Xeon), summing to 2.6 min.", "r²SCAN single point, 14 runs (spin-polarised): from 6 s (12 atoms, 192 k-points) to 22 s (24 atoms, 48 k-points, light settings) on 16 vCPUs, summing to 2.8 min.", "r²SCAN relaxation, 2 runs (12 atoms, spin-polarised): 5 s (36 k-points, 4 steps) and 7 s (100 k-points, 5 steps) on 16 vCPUs (AMD EPYC).", "r²SCAN single point with band energies, 2 runs (12 atoms, 180 k-points, spin-polarised): 21 s (bands at 28 k-points) and 33 s (bands at 97 k-points) on 16 vCPUs (Intel Xeon).", "Together these used 73 vCPU-minutes."]}}